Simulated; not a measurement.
{"formula": "MoO2(NO3)2", "space_group": "P2_1/c", "property": "spin–orbit splittings at the band edges", "method": {"name": "r²SCAN with spin–orbit coupling", "program": "dft", "known_error": "In our tests on 11 semiconductors with no atom heavier than tellurium, r²SCAN's split-off energies were typically 5% under the measured ones (in Carrier and Wei, arXiv:cond-mat/0403409), while its gaps are usually too narrow, and its spin splittings have had only one test against measurement (Sakano et al., arXiv:1205.3005)."}, "notes": ["The bands, and so the gap, were made self-consistent with spin–orbit coupling, with no atom moved.", "The crystal has an inversion, which with time reversal keeps every level twofold, so no band's spins are split.", "The remaining notes are on the crystal's structure and ground state.", "In a wide-gap oxide of Ti, V, Nb, Ta, Mo or W, the gap in r²SCAN+rVV10 is typically 0 to 15% below the measured edge of absorption, by our tests."], "structure": {"cell": {"a": 8.293, "b": 5.155, "c": 14.61, "beta": 111.8}, "sites": [["Mo", "4e", 0.0618, 0.141, 0.1714], ["N", "4e", 0.2234, 0.6689, 0.9571], ["N", "4e", 0.3541, 0.1283, 0.7736], ["O", "4e", 0.022, 0.6282, 0.733], ["O", "4e", 0.0757, 0.5519, 0.9286], ["O", "4e", 0.1359, 0.0098, 0.0898], ["O", "4e", 0.2092, 0.6103, 0.4113], ["O", "4e", 0.2403, 0.0321, 0.695], ["O", "4e", 0.3037, 0.149, 0.2947], ["O", "4e", 0.3536, 0.5878, 0.0159], ["O", "4e", 0.4872, 0.0265, 0.821]], "relaxed_in": "r²SCAN+rVV10", "starting_structure": "a calculated one from the Materials Project"}, "values": {"r²SCAN_gap_without_the_coupling_eV": 3.2, "r²SCAN_gap_with_the_coupling_eV": 3.19, "valence_top_at": "Γ", "conduction_bottom_at": "Γ", "valence_spin_splitting_meV": 0, "valence_spin_splitting_coefficient_α_eV_Å": 0, "conduction_spin_splitting_meV": 0, "conduction_spin_splitting_coefficient_α_eV_Å": 0}, "ground_state": {"method": "r²SCAN+rVV10", "program": "dft", "energy_above_hull_meV_per_atom": 0, "magnetic_order": "none"}, "notes_on_the_results": {"notes": ["Without the coupling, neither edge is a threefold level that lies clear of the other bands, so no split-off energy is given."]}, "run_times": {"this_property": ["r²SCAN single point (44 atoms, 18 k-points): 13 s on 4 vCPUs (AMD EPYC).", "r²SCAN single point (44 atoms, 72 k-points): 15 s on 16 vCPUs (AMD EPYC).", "r²SCAN single point with band energies, 2 runs (44 atoms, 18 k-points): 11 s (bands at 11 k-points) and 19 s (bands at 54 k-points) on 16 vCPUs (AMD EPYC).", "r²SCAN+SOC single point with band energies (44 atoms, 18 k-points, with a search for the band edges over many further k-points): 32 s on 16 vCPUs (AMD EPYC).", "Together these used 21 vCPU-minutes."]}}